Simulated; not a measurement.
{"formula": "NaBaB5O9", "space_group": "P2_1/c", "property": "elastic stiffness", "method": {"name": "r²SCAN, from the stresses under strains of about 1% with the atoms relaxed, at 0 K", "program": "dft", "known_error": "In our tests of r²SCAN on semiconductors and insulators without moments, the bulk modulus was typically 6% from the measured one (167 crystals), and the shear modulus 4%, mostly too high (57)."}, "notes": ["The constants are the independent ones, in Voigt's notation, with x along a and y in the plane of a and b.", "The first three moduli are a polycrystal's, as Hill's means of Reuss's and Voigt's bounds, and they give the sound speeds and the Debye temperature. The hydrostatic bulk modulus is a single crystal's, in the limit of zero pressure. The minimum conductivity is Cahill's estimate of what vibrations alone would carry in the same solid fully disordered, at high temperature, and isn't the crystal's.", "An elastically stable crystal can still have unstable vibrations.", "The remaining notes are on the crystal's structure and ground state.", "The gap in r²SCAN is typically 20 to 30% too narrow, by our tests."], "caution": "Some of these results are doubtful; see the notes after them.", "structure": {"cell": {"a": 6.592, "b": 13.967, "c": 8.42, "beta": 105.07}, "sites": [["Na", "4e", 0.0417, 0.0812, 0.3578], ["Ba", "4e", 0.4151, 0.7154, 0.4431], ["B", "4e", 0.0354, 0.1507, 0.8467], ["B", "4e", 0.0707, 0.2486, 0.6072], ["B", "4e", 0.3092, 0.5554, 0.7543], ["B", "4e", 0.3169, 0.1128, 0.711], ["B", "4e", 0.3979, 0.5561, 0.1492], ["O", "4e", -0.0036, 0.1759, 0.0059], ["O", "4e", 0.0202, 0.7357, 0.7653], ["O", "4e", 0.1004, 0.5682, 0.722], ["O", "4e", 0.2265, 0.1885, 0.5856], ["O", "4e", 0.2518, 0.1258, 0.8597], ["O", "4e", 0.2594, 0.02, 0.6329], ["O", "4e", 0.3306, 0.6457, 0.1277], ["O", "4e", 0.3845, 0.036, 0.3001], ["O", "4e", 0.449, 0.6272, 0.7467]], "relaxed_in": "r²SCAN", "starting_structure": "a calculated one from the Materials Project"}, "values": {"bulk_modulus_GPa": 36.1, "shear_modulus_GPa": 24.6, "young_modulus_GPa": 60.1, "poisson_ratio": 0.22, "elastically_stable": true, "elastic_constants_GPa": {"C11": 177, "C12": 22.9, "C13": 13.5, "C22": 46.4, "C23": 17.9, "C33": 45.3, "C44": 14.7, "C55": 24.3, "C66": 34.4, "C15": 23.7, "C25": 4.3, "C35": -1.3, "C46": 4.9}, "density_g_per_cm3": 3.18, "hydrostatic_bulk_modulus_GPa": 30.3, "bulk_modulus_bounds_GPa": [30.3, 42.0], "shear_modulus_bounds_GPa": [20.1, 29.0], "universal_anisotropy_index": 2.6, "bulk_over_shear_modulus": 1.47, "young_moduli_along_x_y_z_GPa": [145, 37.3, 37.7], "linear_compressibilities_along_x_y_z_per_TPa": [3.26, 14.5, 15.2], "longitudinal_sound_speed_km_per_s": 4.65, "transverse_sound_speed_km_per_s": 2.78, "mean_sound_speed_km_per_s": 3.08, "debye_temperature_K": 403, "minimum_lattice_thermal_conductivity_W_per_m_K": 1.1}, "measured": ["Measured: density 3.232 g/cm³ (calculated from X-ray cell, X-ray diffraction)."], "ground_state": {"method": "r²SCAN", "program": "dft", "energy_above_hull_meV_per_atom": 0, "magnetic_order": "none"}, "notes_on_the_results": {"notes": ["The crystal is so anisotropic that its polycrystal's moduli are only a rough guide."]}, "run_times": {"this_property": ["r²SCAN relaxation in a fixed cell for the elastic constants, 9 runs (64 atoms, 40 k-points): from 29 s (6 steps) to 2.2 min (7 steps) on 16 vCPUs, summing to 14 min."]}}